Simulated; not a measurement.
{"defect": "a vacancy of O", "passivant": "Cl", "place": "0.2 Å into the amorphous InGaZnO₄ from interface 1, amorphous InGaZnO₄ under amorphous Al₂O₃", "stack": "amorphous Al₂O₃ on amorphous InGaZnO₄", "series": ["the passivants of one O vacancy (at O216, a vacancy of O) in a stack of amorphous Al₂O₃ on amorphous InGaZnO₄, by the passivant", "Cl at the O vacancy of amorphous InGaZnO₄ in a stack of amorphous Al₂O₃ on amorphous InGaZnO₄, by its depth at interface 1, amorphous InGaZnO₄ under amorphous Al₂O₃", "Cl, at the vacancy that O216 leaves in a stack of amorphous Al₂O₃ on amorphous InGa₃Zn₂O₈, and in stacks made from the same glass, by the channel's share of In among In and Ga"], "model": "The clean cell has 270 atoms and is 11.0 × 11.0 Å in the plane. It repeats 14 Å of amorphous InGaZnO₄ and 11 Å of amorphous Al₂O₃, with no vacuum. The periodic stack has 14 Å of amorphous InGaZnO₄ and 11 Å of amorphous Al₂O₃, with two abrupt interfaces and no hydrogen. Both glasses were melted and quenched together, with walls to keep their cations from mixing, on the learned potential NEP89, and then annealed on the learned potential PET-MAD, while a restraint kept the layers from polarising along the normal. This one was chosen from 8 that r²SCAN relaxed, by their energies, gaps, built-in fields and odd coordinations. r²SCAN aged it by keeping whichever of 630 local disturbances lowered it, and relaxed its atoms and its period at a fixed area. The disorder of so small a cell leaves a built-in field of about 0.4 V/nm in the amorphous InGaZnO₄, in r²SCAN. It is one model of many possible local structures.", "method": "Plane-wave PAW DFT in our DFT code, with waves that fade out about a cutoff of 510 eV and end at 561, the one k-point (¼, ¼, ¼) and 0.01 eV of Gaussian smearing. The meta-GGA r²SCAN and the screened hybrid HSE06 each relaxed all the atoms, at a fixed lattice. The learned potential PET-MAD, which knows no charge, relaxed 54 starts of the bare defect and 46 with the passivant, and proposed their forms. Rough neutral single points, and then the relaxed states' orbitals, suggested which charges could be stable with the Fermi level between about 0.0 and 4.2 eV on HSE06's scale below. No charge past ±4 was tried, nor past ±2 in a cell that differs from the clean one only by an O atom or an added H. r²SCAN relaxed the likeliest forms, and any that were built by rule, with the charge +2, +1 or 0 when bare and +3, +2, +1 or 0 with the passivant. In each charge that the bare defect or the passivated one held, it also relaxed any new form among the lowest two that another learned potential found from those forms and 32 or more distortions. For the bare and the passivated defect that search had two rounds, whose starts and forms are counted together, repeats included. The second had more and other distortions, and handed up to twice as many forms to r²SCAN. In the end, in the model of the images, one Gaussian and its dipole were replaced, unless that gave a lower energy, by three Gaussian charges of either sign, at the defect's centre and 4 Å above and below it, which add up to its own and are fitted to the far atoms' potential. The forms were then ranked again. HSE06 relaxed the lowest of them, and further starts. Each charge's lowest state was then solved again with a free spin and a search for lower electronic states. A charge counts only if it stays at the defect, and its periodic images are removed by this study's own solution of Komsa and Pasquarello's model for layered dielectrics. The single points are only of the charges that HSE06 holds. So small a cell can't show a shallow level. A layer's band edges are calculated apart, in the same functional on a k-mesh, and lined up by the potential at its inner atoms. They are the bulk material's, and lack a thin layer's confinement, though a monolayer's are those of the lone sheet. A crystal's have r²SCAN's shift from spin–orbit coupling, which nothing else has, and a glass's lie in the tails of its bands. No energy has vibrations or temperature.", "known_errors": "Against 10 measured activation energies of H₂'s reaction with dangling bonds and of the H's loss, with zero-point terms, HSE06 was 0.35 eV off on average (16% of their size). That missed our marks, but beat predicting no change between like cases. The others' mean misses were: HISS 0.36 eV (17%), r²SCAN 0.39 eV (18%). At the Si and Ge of a channel, its barriers counted from H₂ in the gas were on average 0.33 eV too low (21%), and its energies to free an H atom 0.48 eV too high (18%). Some of the measured barriers count from H₂ dissolved in the oxide, which could move that first error by 0.1 eV (6%) either way. Those are all in Si, SiGe, SiC or SiO₂, and no other material's, passivant's or step's energy was checked. r²SCAN's anharmonic X–H stretches were on average 2.6% from 12 measured ones, some of them on free surfaces. That failed our check, as it did no better between like cases than predicting no change. Against 10 measured levels of dangling bonds at Si and SiC under SiO₂, HSE06 was 0.58 eV off on average (28% of the gap). That failed our check, as it did no better between like cases than predicting no change. On Si its +1/0 levels were on average 0.31 eV too low (28%), and its 0/−1 levels 0.13 eV too high (12%). On SiC those of a C adatom over a second-layer C, which may not be the measured centre, were 2.01 eV too high (62%). Against 46 measured levels of main-group defects in bulk crystals, placed in the middle of such stacks' channels, HSE06 gave a value for 43, and was 0.13 eV off on average (7% of the gap). That missed our marks, but beat predicting no change between like cases. Against 24 measured levels of transition metals placed likewise, HSE06 was 0.18 eV off on average (13% of the gap). That passed our check. Against 9 measured levels in insulators, which are less surely assigned, HSE06 gave a value for 7, and was 0.54 eV off on average (8% of the insulator's calculated gap), mostly too low. That missed our marks, but beat predicting no change between like cases. Against 36 measured valence offsets at insulators, HSE06 was 0.73 eV off on average (36% of their size), mostly too low. That missed our marks, but beat predicting no change between like cases. HSE06's isotropic hyperfine couplings were a median of 22% from 9 measured ones. That missed our marks, but beat predicting no change between like cases. This stack's HSE06 barrier for holes from amorphous InGaZnO₄ into amorphous Al₂O₃, as a mean over its interfaces, is 1.21 eV (127%) under one laboratory's measurement, and has the opposite sign, so which side's band edge is the higher is probably wrong here. A 4×4 k-mesh moved r²SCAN's formation energies of seven defects by up to 0.03 eV (about 1%) in a stack on Si that is 12 Å wide, and a Si vacancy's by 0.18 eV (about 5%) in one of 11 Å. The search for forms had one round unless the method says two, and it can miss a lower one, above all in a glass. After one round, a harder search put some charge over 0.1 eV lower in r²SCAN in 18 of 70 random defects, by 0.55 eV on average (19% of those formation energies) and up to 1.3. After two, a third round did so in 8 of 50 others, by 0.47 eV on average (23% of those formation energies) and up to 1.0. A state with fewer than two unpaired electrons had our DFT code's light search for lower electronic states, and its standard one lowered none of 180 such states. In 139 defects, VASP's r²SCAN levels on the same structures differed by 0.02 eV on average (0.8% of the first layer's HSE06 gap). In 73 cases drawn at random, a wider search from another seed found a passivated form over 0.1 eV lower in r²SCAN for 21, by up to 3.44 eV (74% of its binding energy). In 69 cases, VASP's r²SCAN binding energy on the same structures differed by 0.03 eV on average (0.5%).", "notes": ["In HSE06 the valence band of amorphous Al₂O₃ reaches into the gap of amorphous InGaZnO₄, to 0.39 eV, so a level or a Fermi level under that lies in that band.", "Bare: In r²SCAN charge +2 lies 0.15 eV lower, by its relaxation alone, once the defect has moved to a site nearby, which isn't counted here.", "Bare: No vacancy was annealed. An ionic glass can close up around an ionised one, so charge +2 may reach lower forms, which would raise its levels. In two bulk cells of amorphous IGZO, anneals gained 0.5 to 0.9 eV, though much of that may have been the glass's own ageing.", "Bare: A level within about 1 eV of an edge of amorphous InGaZnO₄ may be that of a carrier which the glass traps by itself, beside the defect.", "Bare: At a level outside the gap of amorphous InGaZnO₄, one of the two charges would in time give its carrier to those bands. It stays at the defect here, since this thin cell's gap is wider or its own atoms hold it.", "With the passivant: Other charges were tried only in r²SCAN, which gave none that HSE06 took up. This cell can't show a shallow level."], "conventions": "Edges, levels and orbitals count from each functional's own valence edge of amorphous InGaZnO₄, where that layer comes nearest to the bare defect. A built-in field makes that edge vary with depth, which moves any energy that changes the charge. A binding energy is what it takes to remove the passivant, and a reaction energy is negative where passivation gives energy off. An energy at an edge or at mid-gap has the Fermi level there in amorphous InGaZnO₄, and each defect in its lowest held charge. Atoms keep their numbers in the clean stack, added ones follow those, and z runs across the layers. Each near atom is at its periodic image nearest the defect, so a bond may cross the cell's edge. An IAO charge is an atom's charge in our DFT code's intrinsic atomic orbitals.", "band_edges_eV": {"HSE06": {"amorphous InGaZnO₄": {"valence": 0.0, "conduction": 2.62}, "amorphous Al₂O₃": {"valence": 0.39, "conduction": 5.83}}, "HISS": {"amorphous InGaZnO₄": {"valence": 0.0, "conduction": 3.55}, "amorphous Al₂O₃": {"valence": 0.32, "conduction": 6.83}}, "TASK": {"amorphous InGaZnO₄": {"valence": 0.0, "conduction": 2.47}, "amorphous Al₂O₃": {"valence": 0.29, "conduction": 6.41}}, "r²SCAN": {"amorphous InGaZnO₄": {"valence": 0.0, "conduction": 1.51}, "amorphous Al₂O₃": {"valence": 0.36, "conduction": 4.73}}}, "binding_energy_eV": {"against a free Cl atom": {"with both in charge +1": {"HSE06": 3.43, "HISS": 3.63, "r²SCAN": 3.63}, "at the valence edge": {"HSE06": 0.27, "HISS": -0.18, "r²SCAN": 1.45}, "at mid-gap": {"HSE06": 1.59, "HISS": 1.6, "r²SCAN": 2.21}, "at the conduction edge": {"HSE06": 2.9, "HISS": 2.78, "r²SCAN": 2.96}}}, "reaction_energy_at_mid-gap_eV": {"exchanging atoms with Cl₂ molecules": {"HSE06": -0.28, "HISS": -0.39, "r²SCAN": -0.91}, "from HCl, giving off 1/2 H₂": {"HSE06": 0.7, "HISS": 0.63, "r²SCAN": 0.06}}, "effect on the gap of amorphous InGaZnO₄": {"bare, it has the charge +2 across the gap, as a fixed charge or an ionised donor; with the passivant, it has the charge +1 across the gap, as a fixed charge or an ionised donor": ["HSE06", "r²SCAN"], "bare, it has a deep level in the gap; with the passivant, it has the charge +1 across the gap, as a fixed charge or an ionised donor": ["HISS"]}, "lowest_held_charges_as_the_Fermi_level_rises_through_that_gap": {"bare": {"HSE06": ["+2"], "HISS": ["+2", "0"], "TASK": ["+2", "0"], "r²SCAN": ["+2"]}, "passivated": {"HSE06": ["+1"], "HISS": ["+1"], "r²SCAN": ["+1"]}}, "charge_transition_levels_eV": {"bare": {"+2/+1, which are never the lowest together in HSE06": {"HSE06": 3.16, "HISS": 3.81, "TASK": 2.18, "r²SCAN": 2.18}, "+2/0": {"HSE06": 2.64, "HISS": 3.26, "TASK": 1.74, "r²SCAN": 1.7}, "+1/0, which are never the lowest together in HSE06": {"HSE06": 2.12, "HISS": 2.7, "TASK": 1.31, "r²SCAN": 1.23}}, "passivated": "No deep level was found."}, "agreement_of_the_functionals": {"spread_of_the_binding_energy_at_mid-gap": "0.62 eV, or 39% of HSE06's binding energy", "all_give_the_reaction_with_the_elements_one_sign": true, "all_give_one_effect_on_the_gap": false}, "bare_at_mid-gap_in_HSE06": [{"charge": "+2", "net_spin_moment_mu_B": 0, "atoms": [{"atom": "Ga11", "bonds_angstrom": {"O193": 1.777, "O106": 1.816, "O101": 1.883, "O264": 1.953}, "bond_angles_degrees": [85.1, 98.5, 103.3, 112.0, 124.3, 126.9], "iao_charge": 1.14, "iao_charge_in_the_clean_stack": 1.11}, {"atom": "Al179", "bonds_angstrom": {"O112": 1.732, "O134": 1.75, "O106": 1.793, "O62": 1.801}, "bond_angles_degrees": [95.5, 100.8, 101.9, 106.8, 115.6, 136.3], "iao_charge": 1.3, "iao_charge_in_the_clean_stack": 1.26}, {"atom": "Zn47", "bonds_angstrom": {"O246": 1.843, "O226": 1.965, "O266": 2.068, "O268": 2.097}, "bond_angles_degrees": [78.0, 88.2, 105.6, 111.3, 119.2, 134.7], "iao_charge": 1.53, "iao_charge_in_the_clean_stack": 1.54}, {"atom": "Zn44", "bonds_angstrom": {"O193": 1.899, "O74": 1.93, "O138": 2.016, "O104": 2.104}, "bond_angles_degrees": [85.8, 88.2, 93.9, 107.2, 133.5, 136.5], "iao_charge": 1.52, "iao_charge_in_the_clean_stack": 1.52}, {"atom": "O264", "bonds_angstrom": {"Al178": 1.825, "Ga14": 1.876, "Ga11": 1.953}, "bond_angles_degrees": [86.1, 123.8, 149.7], "iao_charge": -0.84, "iao_charge_in_the_clean_stack": -0.95}], "distances_across_the_defect_angstrom": {"Ga11–Al179": 3.37, "Al179–Zn47": 4.3, "Ga11–Zn47": 4.57}, "new_bonds_angstrom": {"Ga11–O264": 1.95, "Zn44–O104": 2.1, "Zn47–O268": 2.1}, "broken_bonds_angstrom": {"Zn44–O264": 2.93}, "largest_move_of_a_host_atom_angstrom": {"within 5 Å": 0.8, "beyond": 0.62}, "included_correction_for_periodic_images_eV": 0.33}], "passivated_in_HSE06": [{"charge": "+1", "net_spin_moment_mu_B": 0, "atoms": [{"atom": "Cl271", "bonds_angstrom": {"Zn47": 2.31, "Ga11": 2.431, "Al179": 2.457}, "bond_angles_degrees": [82.4, 127.5, 150.0], "iao_charge": -0.28}, {"atom": "Zn44", "bonds_angstrom": {"O193": 1.855, "O74": 1.929, "O138": 1.966, "O104": 2.197}, "bond_angles_degrees": [87.1, 87.5, 92.3, 105.6, 130.9, 138.8], "iao_charge": 1.52, "iao_charge_in_the_clean_stack": 1.52}, {"atom": "O264", "bonds_angstrom": {"Al178": 1.797, "Ga14": 1.86, "Ga11": 2.021}, "bond_angles_degrees": [85.9, 123.1, 150.5], "iao_charge": -0.84, "iao_charge_in_the_clean_stack": -0.95}], "new_bonds_angstrom": {"Ga11–O264": 2.02, "Ga11–Cl271": 2.43, "Zn44–O104": 2.2, "Zn47–O268": 2.05, "Zn47–Cl271": 2.31, "Al179–Cl271": 2.46}, "broken_bonds_angstrom": {"Zn44–O264": 2.92}, "largest_move_of_a_host_atom_angstrom": {"within 5 Å": 0.76, "beyond": 0.25}, "included_correction_for_periodic_images_eV": 0.06, "near_atoms_angstrom": {"Cl271": [0.0, 0.0, 0.0], "Zn47": [-1.62, 1.63, -0.22], "Ga11": [0.63, -2.35, 0.11], "Al179": [2.4, 0.33, 0.42], "O106": [2.27, -1.52, 0.29], "O266": [-0.09, 2.35, -1.73], "O101": [-0.09, -2.27, 1.86], "O62": [1.93, 1.83, 1.36], "O193": [-0.21, -2.62, -1.46], "Al192": [0.32, 2.05, 2.19], "O112": [2.63, 0.82, -1.24], "Al164": [-0.9, -0.92, 2.76], "O226": [-1.39, 2.06, 1.77], "O215": [0.28, 0.42, 3.06], "O246": [-2.85, 0.65, -1.22], "O240": [-2.42, -0.25, 2.22], "O85": [-1.06, -0.23, -3.31], "O264": [0.94, -4.28, 0.61], "Al178": [0.8, -3.73, 2.32], "Zn44": [-0.72, -4.37, -1.79], "Ga14": [1.11, 4.93, 0.13], "O138": [0.27, 4.94, -1.59], "O104": [0.06, -4.3, -3.85], "O74": [-2.33, -5.43, -1.89]}}], "higher_forms_with_the_passivant": {"charge +1": {"HSE06": [{"eV_higher": 0.16, "net_spin_moment_mu_B": 0, "new_bonds_angstrom": {"Ga11–O264": 2.02, "Ga11–Cl271": 2.47, "Zn44–O104": 2.26, "Zn47–O240": 2.06, "Zn47–Cl271": 2.26, "O82–Al176": 2.23, "Al179–Cl271": 2.49}, "broken_bonds_angstrom": {"In38–O138": 2.87, "Zn44–O264": 2.99, "Zn47–O266": 3.57, "O82–Al149": 2.65}}], "r²SCAN": [{"eV_higher": 0.19, "net_spin_moment_mu_B": 0, "new_bonds_angstrom": {"Ga11–O264": 2.03, "Ga11–Cl271": 2.46, "Zn44–O104": 2.21, "Zn47–O240": 2.08, "Zn47–Cl271": 2.27, "O82–Al176": 2.27, "Al179–Cl271": 2.48}, "broken_bonds_angstrom": {"In38–O138": 2.69, "Zn44–O264": 2.99, "Zn47–O266": 3.51, "O82–Al149": 2.63}}, {"eV_higher": 0.41, "net_spin_moment_mu_B": 0, "new_bonds_angstrom": {"Ga6–O258": 1.93, "Ga11–Cl271": 2.21, "Ga14–O266": 1.92, "Zn47–O268": 1.97, "Zn47–Cl271": 2.34, "Al179–Cl271": 2.63}, "broken_bonds_angstrom": {"Ga6–O266": 3.68, "Ga14–O138": 2.42, "In40–O103": 2.88, "Zn47–O266": 2.65}}]}}, "charges_tried_and_not_held_with_the_passivant": {"r²SCAN": {"+3": "a hole lay in the stack's own filled states, wholly or in part", "+2": "a hole lay in the stack's own filled states, wholly or in part", "0": "an electron lay in the stack's own empty states, wholly or in part"}}, "run_times": ["r²SCAN relaxation in our DFT code, 36 runs (269 to 270 atoms): 71 to 733 s each on 16 vCPUs (AMD EPYC, Intel Xeon).", "search of the defect's forms with the learned potential PET-MAD, 4 runs (269 to 270 atoms): 151 to 370 s each on 16 vCPUs (AMD EPYC, Intel Xeon).", "r²SCAN single point with a search for lower states in our DFT code, 6 runs (269 to 270 atoms): 135 to 387 s each on 16 vCPUs (AMD EPYC).", "r²SCAN rough single points on the proposed forms in our DFT code, 8 runs (269 to 270 atoms): 25 to 134 s each on 16 vCPUs (AMD EPYC, Intel Xeon).", "relaxations with a learned potential, and not DFT, 8 runs (269 to 270 atoms): 7 to 15 s each on one shared H100.", "HSE06 relaxation in our DFT code, 5 runs (269 to 270 atoms): 19 to 32 s each on one H200.", "HSE06 single point with a search for lower states in our DFT code, 5 runs (269 to 270 atoms): 35 to 48 s each on one H200.", "HSE06 relaxation in our DFT code (269 atoms): 20 s on one H100.", "HSE06 single point with a search for lower states in our DFT code (269 atoms): 41 s on one H100.", "HSE06 relaxation in our DFT code (270 atoms): 377 s on 16 vCPUs (AMD EPYC).", "HISS single point with a search for lower states in our DFT code, 2 runs (269 atoms): 52 to 53 s each on one H200.", "HISS single point with a search for lower states in our DFT code, 3 runs (269 to 270 atoms): 58 to 71 s each on one H100.", "TASK single point with a search for lower states in our DFT code, 4 runs (269 to 270 atoms): 129 to 286 s each on 16 vCPUs (AMD EPYC, Intel Xeon)."]}